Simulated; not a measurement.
{"material": "amorphous Al₀.₈Nb₀.₂O₁.₇ on GaN", "family": "amorphous insulators on GaN and silicon carbide", "design": {"channel": "GaN", "host": "Al", "guest": "Nb", "share": 0.2, "nitrogen": 0}, "what": "one cell of amorphous Al₀.₈Nb₀.₂O₁.₇", "formula": "Al35Nb9O75", "method": "Quenched from the melt with the learned potential PET-MAD, which also gave the vibrations, and relaxed with its cell in r²SCAN (our DFT code). The gap with vibrations is from one snapshot, so its difference from the gap at rest is noisy. A gap is at Γ. It passes over one filled level for every 20 anions, and up to as many empty ones that are spread over fewer than ten atoms. Our DFT code is version 0.2.0, and VASP is version 6.6.1, in our patched build r10. PET-MAD gives forces in two ways, as the gradient of its energy and by a quicker direct prediction, which needn't agree with it. This cell was quenched with the gradient, and the glasses in the method's own check against measurements with the direct forces. The optical permittivity is from r²SCAN in VASP.", "check_against_measurements": {"summary": "Barriers for holes were compared with 18 photoemission values from three groups, mostly of simple oxides on GaN. A change of insulator within one group's values was 0.63 eV off, against 1.03 eV for predicting no change, but among the metal oxides alone it was hardly better than predicting no change. Barriers for electrons failed the same check (1.6 eV off, no better than no change), and oxynitrides, the interface's own dipole and the other properties are unchecked.", "properties": {"barrier for holes": {"bar": "missed, with an error in a change of 0.63 eV, where 0.5 was allowed and predicting no change gives 1.03", "least_change_taken_as_resolved": "0.65 eV"}}, "failed": {"barrier for electrons": "an error in a change of 1.63 eV, against a bar of 0.50 and 1.60 for predicting no change"}}, "known_limit": "Against 12 measured cases on GaN and SiC, ten of this method's conduction edges were within about 0.8 eV, as often high as low. MgO's was about 3 eV too low, and that of an oxide of Al and Ti 1.5 eV too high. So a change in the barrier for electrons between insulators was no better than predicting none.", "caveats": ["By our own rule, a cell is partly crystallised if its cations' strongest Bragg peak is over half a perfect crystal's. Glassy ones have 0.15 to 0.4 of it, and some lie between.", "The hybrid's gaps of these glasses can miss those of real films by about 2 eV either way. Silica's is 9.9 eV against a measured 8.9 (Afanas'ev and Stesmans, 2000), and MgO's barriers on GaN are 2.3 eV for holes and 0.1 for electrons, against a measured 1.2 and 2.8 (Supardan and colleagues, 2019)."], "quench_ps": 14.1, "partly_crystallised": false, "density_g_cm3": 3.139, "optical_permittivity_zz": 2.905, "gap_ev": {"r2scan": 4.035, "hse06": 5.201, "dielectric_dependent_pbe0": 6.902, "dielectric_dependent_pbe0_with_vibrations": 6.656}, "cations": {"Al": {"anions_around": 4.314, "median_bond_angstrom": 1.788}, "Nb": {"anions_around": 5.0, "median_bond_angstrom": 1.914}}, "largest_force_left_ev_angstrom": 0.04, "structure_from_learned_potential": {"lattice_angstrom": [[11.683, 0.0, 0.0], [0.0, 11.683, 0.0], [0.0, 0.0, 11.683]], "sites_fractional": [["Al", 0.9156, 0.5909, 0.5312], ["O", 0.3529, 0.9211, 0.8918], ["Al", 0.3667, 0.6452, 0.139], ["O", 0.7864, 0.3604, 0.8125], ["O", 0.4145, 0.6747, 0.6169], ["O", 0.717, 0.1021, 0.6265], ["O", 0.4683, 0.6136, 0.242], ["Al", 0.5255, 0.7233, 0.3141], ["O", 0.22, 0.5206, 0.6884], ["Al", 0.4244, 0.9578, 0.2122], ["O", 0.5942, 0.292, 0.6933], ["O", 0.9795, 0.4471, 0.7258], ["O", 0.1096, 0.4481, 0.9227], ["O", 0.8891, 0.7505, 0.2442], ["Nb", 0.114, 0.8189, 0.5367], ["O", 0.8803, 0.54, 0.9251], ["O", 0.4396, 0.3446, 0.0224], ["O", 0.3078, 0.7763, 0.0703], ["O", 0.7208, 0.7197, 0.0105], ["O", 0.209, 0.2373, 0.0603], ["O", 0.7105, 0.1357, 0.3373], ["O", 0.9649, 0.0534, 0.6615], ["O", 0.804, 0.6531, 0.4462], ["O", 0.3413, 0.2961, 0.2524], ["O", 0.5342, 0.2789, 0.4552], ["Al", 0.1903, 0.1072, 0.1409], ["Nb", 0.2392, 0.2475, 0.3676], ["O", 0.7474, 0.2924, 0.0588], ["Al", 0.8531, 0.3634, 0.1386], ["Al", 0.0202, 0.5746, 0.9577], ["Nb", 0.1185, 0.0967, 0.6596], ["O", 0.3003, 0.2102, 0.4969], ["Al", 0.1356, 0.5528, 0.1983], ["O", 0.1504, 0.12, 0.2943], ["O", 0.5257, 0.7867, 0.8488], ["O", 0.2989, 0.0003, 0.1421], ["Al", 0.2562, 0.7761, 0.3041], ["Al", 0.9187, 0.612, 0.1961], ["O", 0.8204, 0.5175, 0.1338], ["O", 0.8525, 0.2597, 0.6184], ["O", 0.6579, 0.7656, 0.2473], ["Al", 0.1057, 0.501, 0.7786], ["Al", 0.9721, 0.3482, 0.6133], ["O", 0.9502, 0.3071, 0.0196], ["Al", 0.693, 0.6171, 0.5564], ["O", 0.912, 0.3335, 0.2668], ["O", 0.7515, 0.9721, 0.1776], ["O", 0.4666, 0.659, 0.014], ["Al", 0.8149, 0.0259, 0.319], ["O", 0.9282, 0.9576, 0.8921], ["Al", 0.0408, 0.0355, 0.3845], ["O", 0.957, 0.9995, 0.2542], ["O", 0.3614, 0.2167, 0.8258], ["O", 0.1413, 0.0743, 0.821], ["Al", 0.8579, 0.1134, 0.5705], ["Al", 0.1708, 0.7596, 0.8213], ["Al", 0.5282, 0.7716, 0.5784], ["Al", 0.5959, 0.3252, 0.054], ["Al", 0.7371, 0.5677, 0.9979], ["Al", 0.9967, 0.8562, 0.2607], ["O", 0.4013, 0.8296, 0.2947], ["O", 0.7019, 0.9144, 0.9456], ["Al", 0.0667, 0.9825, 0.9174], ["Al", 0.3116, 0.3579, 0.1162], ["Al", 0.7954, 0.9951, 0.854], ["O", 0.129, 0.011, 0.5145], ["O", 0.138, 0.8474, 0.9378], ["O", 0.3086, 0.6907, 0.832], ["O", 0.0234, 0.8726, 0.4085], ["O", 0.1065, 0.0163, 0.0588], ["O", 0.5931, 0.2631, 0.9081], ["O", 0.6286, 0.4883, 0.5419], ["O", 0.1308, 0.3585, 0.395], ["O", 0.1479, 0.8364, 0.6937], ["O", 0.6156, 0.4767, 0.026], ["O", 0.5775, 0.2875, 0.1983], ["O", 0.33, 0.5076, 0.0814], ["O", 0.585, 0.7122, 0.4523], ["O", 0.1422, 0.8404, 0.2173], ["Al", 0.3956, 0.7723, 0.9383], ["O", 0.952, 0.4461, 0.4973], ["Nb", 0.6726, 0.8649, 0.1025], ["Nb", 0.4799, 0.321, 0.8191], ["Nb", 0.3694, 0.0479, 0.7964], ["O", 0.8205, 0.5764, 0.6464], ["O", 0.6422, 0.7172, 0.665], ["Nb", 0.6736, 0.7646, 0.833], ["Nb", 0.5674, 0.1955, 0.3241], ["O", 0.2907, 0.0369, 0.6648], ["O", 0.5293, 0.9155, 0.5795], ["O", 0.0891, 0.2509, 0.6305], ["O", 0.7886, 0.1484, 0.8451], ["O", 0.2443, 0.6397, 0.2448], ["O", 0.0149, 0.5489, 0.2959], ["O", 0.0756, 0.6414, 0.8343], ["O", 0.4426, 0.4858, 0.8524], ["O", 0.5227, 0.0508, 0.7643], ["Al", 0.8275, 0.5062, 0.7812], ["Al", 0.6214, 0.9911, 0.6628], ["O", 0.1486, 0.413, 0.1512], ["O", 0.7268, 0.9085, 0.7431], ["Nb", 0.3682, 0.5648, 0.716], ["O", 0.4281, 0.4197, 0.6571], ["Al", 0.7369, 0.2365, 0.7202], ["O", 0.7044, 0.5976, 0.8401], ["Al", 0.4661, 0.5088, 0.0035], ["Al", 0.9966, 0.4098, 0.3573], ["Al", 0.7681, 0.7714, 0.3557], ["Al", 0.8233, 0.2709, 0.9303], ["O", 0.0299, 0.6851, 0.5488], ["O", 0.4697, 0.0718, 0.2949], ["O", 0.0381, 0.6222, 0.0963], ["O", 0.238, 0.776, 0.453], ["Al", 0.0973, 0.3388, 0.0293], ["O", 0.7822, 0.9073, 0.4038], ["O", 0.9133, 0.1015, 0.4338], ["Al", 0.2032, 0.8865, 0.077], ["Al", 0.5473, 0.3735, 0.5685], ["O", 0.522, 0.9094, 0.1078]]}, "structure_after_r2scan": {"lattice_angstrom": [[11.909, -0.008, -0.171], [-0.008, 11.34, 0.232], [-0.171, 0.232, 11.68]], "sites_fractional": [["Al", 0.9127, 0.5962, 0.5324], ["O", 0.3576, 0.9256, 0.8975], ["Al", 0.3666, 0.6353, 0.1435], ["O", 0.7904, 0.3612, 0.815], ["O", 0.4079, 0.6831, 0.6165], ["O", 0.7175, 0.1065, 0.6233], ["O", 0.4693, 0.5984, 0.2466], ["Al", 0.5274, 0.7122, 0.3132], ["O", 0.2215, 0.5179, 0.6944], ["Al", 0.4243, 0.9539, 0.2122], ["O", 0.5978, 0.2914, 0.7004], ["O", 0.9809, 0.4499, 0.7273], ["O", 0.1092, 0.4542, 0.9258], ["O", 0.8875, 0.7588, 0.2327], ["Nb", 0.1139, 0.825, 0.5321], ["O", 0.8839, 0.5504, 0.9221], ["O", 0.4515, 0.3369, 0.019], ["O", 0.3063, 0.7696, 0.07], ["O", 0.7161, 0.7196, 0.0087], ["O", 0.2143, 0.2401, 0.0593], ["O", 0.7058, 0.1364, 0.3454], ["O", 0.9559, 0.0427, 0.657], ["O", 0.8009, 0.6534, 0.442], ["O", 0.3455, 0.2874, 0.2506], ["O", 0.5305, 0.2767, 0.4606], ["Al", 0.1889, 0.1053, 0.1428], ["Nb", 0.2373, 0.2526, 0.3633], ["O", 0.7563, 0.2858, 0.0646], ["Al", 0.864, 0.357, 0.142], ["Al", 0.0222, 0.5844, 0.9541], ["Nb", 0.1068, 0.0889, 0.6649], ["O", 0.303, 0.2062, 0.4891], ["Al", 0.1308, 0.5537, 0.2009], ["O", 0.1475, 0.1223, 0.2914], ["O", 0.5189, 0.7807, 0.844], ["O", 0.2968, 0.9977, 0.1442], ["Al", 0.2566, 0.7687, 0.3058], ["Al", 0.9208, 0.6179, 0.188], ["O", 0.8278, 0.5151, 0.1296], ["O", 0.8534, 0.2628, 0.62], ["O", 0.6559, 0.7601, 0.2458], ["Al", 0.1057, 0.5059, 0.7791], ["Al", 0.9724, 0.3504, 0.6172], ["O", 0.9541, 0.3017, 0.0231], ["Al", 0.6916, 0.6203, 0.5535], ["O", 0.9168, 0.33, 0.2755], ["O", 0.7431, 0.9778, 0.174], ["O", 0.4682, 0.6591, 0.0223], ["Al", 0.8126, 0.0325, 0.3157], ["O", 0.9185, 0.9376, 0.9084], ["Al", 0.0347, 0.0427, 0.3807], ["O", 0.9503, 0.0112, 0.2479], ["O", 0.3729, 0.2184, 0.8285], ["O", 0.1147, 0.0781, 0.826], ["Al", 0.8541, 0.1161, 0.5655], ["Al", 0.1725, 0.7679, 0.8182], ["Al", 0.5248, 0.7728, 0.573], ["Al", 0.6075, 0.3186, 0.0576], ["Al", 0.742, 0.5657, 0.9967], ["Al", 0.9981, 0.865, 0.2496], ["O", 0.4011, 0.8192, 0.2943], ["O", 0.688, 0.921, 0.9418], ["Al", 0.0539, 0.9784, 0.9245], ["Al", 0.3286, 0.3432, 0.1088], ["Al", 0.7937, 0.9885, 0.8559], ["O", 0.1222, 0.0137, 0.5127], ["O", 0.1396, 0.8488, 0.9373], ["O", 0.3065, 0.6944, 0.832], ["O", 0.0249, 0.8757, 0.398], ["O", 0.1029, 0.0143, 0.0624], ["O", 0.6038, 0.2551, 0.9147], ["O", 0.6379, 0.4826, 0.5456], ["O", 0.1353, 0.3672, 0.3996], ["O", 0.145, 0.8513, 0.6906], ["O", 0.6211, 0.4747, 0.0269], ["O", 0.5797, 0.289, 0.2015], ["O", 0.3348, 0.4969, 0.079], ["O", 0.5795, 0.7049, 0.4547], ["O", 0.141, 0.834, 0.215], ["Al", 0.395, 0.7713, 0.9402], ["O", 0.953, 0.4508, 0.498], ["Nb", 0.6659, 0.8679, 0.0993], ["Nb", 0.4919, 0.3232, 0.8252], ["Nb", 0.3798, 0.0503, 0.7938], ["O", 0.8208, 0.5853, 0.6469], ["O", 0.6364, 0.7152, 0.6639], ["Nb", 0.6653, 0.7618, 0.8315], ["Nb", 0.564, 0.1951, 0.3304], ["O", 0.2795, 0.0458, 0.6766], ["O", 0.5321, 0.9212, 0.5671], ["O", 0.0844, 0.2479, 0.6283], ["O", 0.7951, 0.1447, 0.8462], ["O", 0.2476, 0.6291, 0.247], ["O", 0.0139, 0.5576, 0.2956], ["O", 0.0756, 0.6501, 0.8274], ["O", 0.4489, 0.4907, 0.8549], ["O", 0.5262, 0.0473, 0.7541], ["Al", 0.8295, 0.5109, 0.782], ["Al", 0.6232, 0.9923, 0.6548], ["O", 0.1326, 0.4116, 0.1589], ["O", 0.7264, 0.9056, 0.742], ["Nb", 0.3671, 0.5675, 0.7182], ["O", 0.4338, 0.4252, 0.6591], ["Al", 0.7417, 0.2383, 0.7201], ["O", 0.7033, 0.5929, 0.8403], ["Al", 0.473, 0.507, 0.0076], ["Al", 0.9995, 0.4137, 0.3617], ["Al", 0.7742, 0.7726, 0.3437], ["Al", 0.8269, 0.2658, 0.9349], ["O", 0.0268, 0.6903, 0.5514], ["O", 0.4744, 0.0657, 0.2952], ["O", 0.0384, 0.6312, 0.0928], ["O", 0.2335, 0.775, 0.4522], ["Al", 0.0982, 0.3416, 0.034], ["O", 0.7843, 0.9068, 0.3992], ["O", 0.9103, 0.1065, 0.4306], ["Al", 0.2039, 0.8821, 0.0768], ["Al", 0.5473, 0.3733, 0.5716], ["O", 0.5173, 0.9101, 0.107]]}, "run_times": ["r²SCAN and HSE06 on the channel's crystal in our DFT code (4 atoms): 11 s on 16 vCPUs (Intel Xeon).", "melt and quench of the insulator on the channel with PET-MAD, 10 runs (301 atoms): 897 to 3,770 s each on 16 vCPUs (AMD EPYC, Intel Xeon).", "r²SCAN relaxation of the stack in our DFT code, 10 runs (391 atoms): 380 to 1,003 s each on 16 vCPUs (AMD EPYC, Intel Xeon).", "melt, quench and vibrations of the glass with PET-MAD, on its energy's gradient, 6 runs (119 atoms): 3,544 to 3,651 s each on 4 vCPUs (AMD EPYC).", "r²SCAN relaxation of the glass in our DFT code, 6 runs (119 atoms): 102 to 471 s each on 16 vCPUs (AMD EPYC, Intel Xeon).", "levels of the glass in our DFT code, once with HSE06 and twice with dielectric-dependent PBE0, 6 runs (119 atoms): 171 to 263 s each on 16 vCPUs (AMD EPYC)."]}